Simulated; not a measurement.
{"formula": "Sc2CoGa", "space_group": "P4/mmm", "property": "relaxed structure and formation energy", "method": {"name": "r²SCAN", "program": "dft", "known_error": "On magnetic metals in our tests, it missed measured formation enthalpies by 0.08 eV per atom and volumes by 2% on average. Its competing phases and elements may have used any of our builds. Put on one zero, their energies agreed within 0.13 meV per atom in nine of ten, but about one magnetic run in fifty ended in another state."}, "notes": ["A learned potential took the relaxation's first steps, and DFT finished it. No distortion of lower symmetry was looked for, except any that an order of spins or orbitals brings, so the crystal may be unstable against one.", "The hull is built from a list of measured and predicted phases of these elements, in the same method. Most of those were relaxed by a learned potential and then loosely by DFT, which in a few left the potential's cell as it was.", "In our tests the cohesive energies of 22 transition metals missed by 0.4 eV per atom on average, and a compound carries its elements' errors in proportion.", "The states at the Fermi level are averaged over about 0.1 eV.", "The formation energy is relative to hcp Sc (ferromagnetic in r²SCAN, unlike the real metal; the moments lower that metal by about 40 meV per Sc atom), ferromagnetic fcc Co (lower in r²SCAN than its usual form) and α-Ga.", "Our list of phases has no other structure of this formula, so none was compared.", "r²SCAN puts the magnetic metals Cr, Fe and Co too low in energy beside many of their compounds, so one that has been made can seem unstable, most of all where that element is among its competing phases. In our tests, the formation energies of CoSb, Co₂P, Zr₂Co, HfCo₂, FeGe, FeSi and Cr₃Si lay about 0.1 to 0.2 eV per atom above measured ones, but those of Pt's alloys with Cr or Fe (CrPt₃, FePt, FePt₃ and Fe₃Pt) lay about as far below.", "r²SCAN can give a metal moments that are too large, or that the real one lacks, and can choose the wrong order."], "values": {"formation_energy_eV_per_atom": -0.532, "energy_above_hull_meV_per_atom": 0, "cohesive_energy_eV_per_atom": 4.44, "band_gap_eV": 0.0, "states_at_fermi_level_per_eV_per_atom": 0.4, "unenhanced_sommerfeld_coefficient_mJ_per_K2_per_mol_of_atoms": 0.95, "density_g_per_cm3": 5.25, "volume_Å3_per_atom": 17.27, "magnetic_order": "antiferromagnetic", "kind_of_order_is_decided_in_this_method": true, "net_moment_μB_per_formula_unit": 0.0, "dimensions_of_bonding": 3, "is_polar": false, "nearest_neighbours_Å": {"Sc–Co": 2.75, "Sc–Ga": 2.89}, "neighbours": {"Sc": "4 Co at 2.75 Å, 4 Ga at 2.89 Å and 6 Sc (1 at 3.03, 4 at 3.25 and 1 at 3.52 Å)", "Co": "8 Sc at 2.75 Å, 4 Co at 3.25 Å and 2 Ga at 3.28 Å", "Ga": "8 Sc at 2.89 Å, 4 Ga at 3.25 Å and 2 Co at 3.28 Å"}, "lowest_mixture_of_other_formulas": [{"formula": "Sc3Co2Ga", "space_group": "P4/mmm", "share_of_atoms": 0.429, "formation_energy_eV_per_atom": -0.459, "structure_is_from": "Alexandria"}, {"formula": "Sc3Ga2", "space_group": "I4/mcm", "share_of_atoms": 0.357, "formation_energy_eV_per_atom": -0.643, "structure_is_from": "the Materials Project"}, {"formula": "Sc2Co3Ga", "space_group": "P6_3/mmc", "share_of_atoms": 0.214, "formation_energy_eV_per_atom": -0.416, "structure_is_from": "OQMD"}], "energy_above_that_mixture_meV_per_atom": -17}, "structure": {"cell": {"a": 3.247, "c": 6.553}, "sites": [["Sc", "2g", 0, 0, 0.2312], ["Co", "1c", 0.5, 0.5, 0], ["Ga", "1d", 0.5, 0.5, 0.5]], "relaxed_in": "r²SCAN", "before_relaxation": {"source": "a calculated one from the Alexandria database", "space_group": "P4/mmm", "cell": {"a": 3.211, "c": 6.625}, "sites": [["Sc", "2g", 0, 0, 0.227], ["Co", "1c", 0.5, 0.5, 0], ["Ga", "1d", 0.5, 0.5, 0.5]]}}, "notes_on_the_results": {"notes": ["The relaxed crystal is itself among the listed phases, one from Alexandria."]}, "run_times": {"relaxation_and_ground_state": ["The learned potential PET-OMat, first guess at the structure, which DFT may not use (4 atoms): 13 s on 4 vCPUs (AMD EPYC).", "r²SCAN single point, 10 runs: from 5 s (4 atoms, 486 k-points, light settings) to 26 s (8 atoms, 676 k-points, spin-polarised) on 4 vCPUs (AMD EPYC), summing to 2.2 min.", "r²SCAN single point (16 atoms, 128 k-points, spin-polarised, light settings): 11 s on 16 vCPUs (AMD EPYC).", "r²SCAN relaxation (4 atoms, 576 k-points, spin-polarised, 7 steps): 24 s on 4 vCPUs (AMD EPYC).", "r²SCAN relaxation, 2 runs (spin-polarised, 5 steps): 14 s (8 atoms, 676 k-points) and 22 s (4 atoms, 2,800 k-points) on 16 vCPUs (AMD EPYC).", "r²SCAN single point with band energies (8 atoms, 676 k-points, bands at 169 k-points, spin-polarised): 13 s on 16 vCPUs (AMD EPYC).", "Together these used 27 vCPU-minutes."]}}